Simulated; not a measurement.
{"film": "amorphous In–Ga oxide (In:Ga = 3:1)", "defect": "an oxygen vacancy", "method": "Plane-wave PAW DFT in VASP 6.6.1, with the potentials In_d, Ga_d_GW, Zn, O and H, at 450 eV, in a periodic amorphous cell of about 72 metal atoms, made self-consistent at the one k-point (¼, ¼, ¼). Each run begins with a rough one in PBEsol, which in a charged cell gives a BRMIX warning, as it starts from neutral atoms. Every run is a single point at a structure that r²SCAN relaxed in our DFT code, in a cell that a learned potential had quenched. A defect's structure is a minimum from a search about one site. It needn't be the lowest there, nor its charge the stable one. The cell has one defect for about 100 O, and a uniform background cancels any charge. Its O are matched to the perfect film's by the least movement, which also names any vacant site, and a distance from the defect is from the nearest of that site and its H. r²SCAN and LAK are meta-GGAs, and HSE06 is a screened hybrid. A quadrupole coupling, as NMR sees it, is C_Q = eQV_zz/h, where V_zz is the largest principal value in size of the electric field gradient at the nucleus, with the atoms at rest and no spin. η is that tensor's asymmetry, from 0 to 1, and near 1 the sign of C_Q means little. Q is 2.85783 for ²H, −25.58 for ¹⁷O, 772 for ¹¹⁵In, 107 for ⁷¹Ga and 122 for ⁶⁷Zn, in mb (Pyykkö, Mol. Phys. 116, 1328, 2018), the last good to 8%. The cores are frozen, so their polarisation is left out. The atoms described are any H, any hydroxyl's O, the nearest metal to any H on metal and, where electrons are trapped, the nearby metal or pair of metals whose spheres gain most s electrons in r²SCAN. Beside an H, those must also match the metals that hold the electrons in our DFT code. If that leaves no O or no metal, the most changed one is added, which is that within 4 Å whose 1s level the defect moves most, up or down. In, Ga and Zn count as bonded to O within 2.65, 2.35 and 2.5 Å, and to H within 2.45, 2.2 and 2.25, and H to O within 1.3.", "film's_making": "The film is modelled by 8 cubic, periodic and stoichiometric cells of 180 atoms, with no surface and no hydrogen of their own. A learned potential cooled each from a melt, at 10 K/ps from 1,900 to 700 K, at no pressure. r²SCAN relaxed the cells to zero pressure, though a cube keeps a shear stress of about 1 GPa, and aged them: it put a vacancy (neutral, and +2) or a proton at each O, or a hydride beside each metal atom, relaxed, undid that and relaxed again, and kept any form that was over 0.04 eV lower with no O–O or metal–metal bond. A wider search can still find lower ones. A sputtered or ALD film isn't made so, and its structure may differ.", "known_errors": "Against PySCF's r²SCAN with all electrons in 11 small molecules, the gradients at In, Ga and Zn were on average 10 to 12% too small with the usual potentials, and 2 to 4% with semicore ones, which free the next s and p shells. With either they were about 4% too small at O, and 3% too large at H. In four cells of amorphous InGaZnO₄, semicore potentials raised In's by 10%, Ga's by 9% and Zn's by 4%. No value here is corrected for that. In five defects' cells with the usual potentials, a cutoff of 600 eV or four k-points moved an element's in r²SCAN by under 1% on average. No larger cell was tried, and no second code has repeated a film.", "lab_check": "Against seven measured couplings of Zn, Ga and O in crystalline oxides and hydroxides, r²SCAN's median miss was 20%, which misses our bar of 15%, LAK's 20% and HSE06's 18%. r²SCAN's were 20 to 26% too small at three Ga, 43% at the one Zn, and up to 17% too large at three O. With semicore potentials, which we tried afterwards, its median miss was 18%. We found none at In or H, or in a film.", "series": "Quadrupole couplings: oxygen vacancies in amorphous In–Ga oxide (In:Ga = 3:1)", "cell": {"name": "cell 6, site 169", "atoms_with_no_defect": "In54 Ga18 O108", "side_Å": 13.28, "film's_density_g/cm³": 6.51}, "charge": "+2", "metals_about_the_vacant_site_in_the_perfect_film": "In3", "atoms_within_4_Å_of_the_defect_or_described_below,_by_their_numbers_in_this_cell,_xyz_in_Å": "the vacant site: 0.00 0.00 0.00; In 15: 2.42 -0.35 0.11; In 7: -1.52 -1.89 -1.03; O 177: 1.88 -0.23 -1.90; O 131: 1.48 -2.11 0.92; In 12: 0.25 0.88 -2.68; In 1: -0.19 1.32 2.50; O 155: -2.12 1.23 1.61; Ga 54: -0.02 -2.13 2.04; O 141: -1.55 -2.33 1.03; O 78: 0.37 -2.75 -1.47; O 167: -1.23 -0.74 -2.80; O 134: 0.05 -0.64 3.11; O 175: 2.70 1.73 0.15; O 126: 0.46 2.90 1.35; O 111: -1.53 1.96 -2.29; O 161: -3.34 -0.53 -0.60; O 146: 1.06 2.74 -1.95; Ga 65: 1.63 3.21 -0.19; O 137: 3.09 -0.12 2.18; Ga 56: 1.47 -3.59 -0.27", "nuclei": [{"nucleus": "¹⁷O of atom 177", "is": "the most changed O within 4 Å", "neighbours_(and_how_many_O_each_metal_has)": "In at 2.08 Å (5 O), In at 2.12 Å (5 O), In at 2.12 Å (5 O)", "from_the_defect_Å": 2.68, "in_the_perfect_film": "In at 2.06 Å (5 O), In at 2.09 Å (6 O), In at 2.11 Å (5 O)", "moved_from_there_Å": 0.18, "in_the_perfect_film_in_r²SCAN": {"C_Q_MHz": 4.61, "η": 0.49}, "C_Q_MHz": {"r²SCAN": 6.1, "LAK": 5.73, "HSE06": 6.37}, "η": {"r²SCAN": 0.09, "LAK": 0.13, "HSE06": 0.07}}, {"nucleus": "¹¹⁵In of atom 15", "is": "the most changed metal within 4 Å", "neighbours": "O at 2.06, 2.08, 2.09, 2.16 and 2.19 Å; nearest metal In at 3.13 Å", "from_the_defect_Å": 2.45, "in_the_perfect_film": "O at 2.09, 2.15, 2.17, 2.19, 2.22 and 2.25 Å; nearest metal In at 3.16 Å", "moved_from_there_Å": 0.27, "in_the_perfect_film_in_r²SCAN": {"C_Q_MHz": -109, "η": 0.5}, "C_Q_MHz": {"r²SCAN": 223, "LAK": 220, "HSE06": 237}, "η": {"r²SCAN": 0.61, "LAK": 0.62, "HSE06": 0.62}}], "other_atoms_within_4_Å": {"columns": "the atom (and its neighbours), its distance from the defect in Å, C_Q in MHz in the perfect film in r²SCAN, the same here in r²SCAN, LAK and HSE06, and η here in r²SCAN", "rows": ["In 7 (5 O, was 6 O) 2.63 -170 241 237 257 0.68", "O 131 (In2Ga2) 2.74 3.28 4.36 4.14 4.51 0.02", "In 12 (5 O) 2.83 258 192 188 202 0.86", "In 1 (5 O) 2.84 -97 267 264 283 0.79", "O 155 (In3) 2.93 4.76 5.19 4.78 5.46 0.39", "Ga 54 (4 O) 2.95 -6.0 8.0 7.9 8.3 0.65", "O 141 (In2Ga) 2.98 4.39 4.34 4.00 4.59 0.34", "O 78 (In2Ga) 3.14 6.24 6.29 5.86 6.54 0.24", "O 167 (In4) 3.15 3.39 4.05 3.89 4.19 0.35", "O 134 (In3Ga) 3.18 2.99 3.86 3.62 4.05 0.06", "O 175 (In3Ga) 3.21 -1.63 -2.22 -2.07 -2.32 0.33", "O 126 (InGa2) 3.23 5.56 6.10 5.78 6.31 0.18", "O 111 (In3) 3.38 4.60 4.65 4.16 4.99 0.31", "O 161 (In4) 3.43 -1.75 -1.50 -1.29 -1.64 0.38", "O 146 (In3Ga) 3.52 1.93 2.35 2.30 2.37 0.57", "Ga 65 (5 O) 3.61 21.2 20.7 -20.9 21.4 1.00", "O 137 (In4) 3.79 2.41 3.06 2.82 3.24 0.39", "Ga 56 (4 O) 3.89 11.8 14.1 14.1 14.5 0.63"]}, "run_times": ["r²SCAN ground state, with core levels and field gradients, in VASP, 2 runs (179 to 180 atoms): 516 to 853 s each on 16 vCPUs (AMD EPYC, Intel Xeon).", "LAK ground state, with core levels and field gradients, in VASP (179 atoms): 1,162 s on 16 vCPUs (AMD EPYC).", "HSE06 ground state, with core levels and field gradients, in VASP (179 atoms): 2,415 s on 16 vCPUs (AMD EPYC)."]}